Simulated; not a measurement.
{"formula": "La6AmO12", "space_group": "R-3", "property": "electric field gradients and quadrupole couplings", "method": {"name": "r²SCAN", "program": "dft", "known_error": "In our tests on 74 crystals, none a known magnet or with a U, 83 quadrupole couplings lay typically 10% from the measured ones, but small ones can be far off, and in four salts with nearly degenerate d orbitals Fe's Mössbauer splittings were mostly 1.6 to 3 times too large."}, "notes": ["The gradients are for atoms at rest. Vzz is the tensor's principal value of largest size. A coupling is the size of eQVzz/h, for the isotope's tabulated quadrupole moment Q (Stone, IAEA, INDC(NDS)-0833, 2021). A site's number counts its element's sites in the structure's order.", "Spin–orbit coupling is left out, which can move the gradients at and beside Am. In our tests it moved some heavy elements' by next to nothing, and Bi's in Bi₂Se₃ by over half.", "The gradients are those of the magnetic state, whose order, uneven filling of the orbitals or slight distortion can give a site a gradient or an asymmetry that the structure's symmetry forbids. Where it makes a site's atoms differ, the largest is given. An NQR line leaves out the hyperfine field of that order, which would split it.", "The remaining notes are on the crystal's structure and ground state.", "Nearly all the compounds of Am from which the hull is built are copies of like elements' compounds, so a missing competing phase is likelier than usual.", "A partly filled 5f shell has several states in r²SCAN, and a calculation can end in one that is up to 0.1 eV per atom above the lowest, with another gap and another ranking of the magnetic orders. In our tests against measurement, r²SCAN bound trivalent americium too weakly, by about 0.8 eV for each Am atom, and tetravalent by 0.4. So it can make americium divalent where it really isn't.", "r²SCAN puts the filled 5f levels of americium too high and the empty ones too low, so the real gap may be much wider than r²SCAN's, as it was by 1.5 to 2 eV in our tests of three dioxides.", "r²SCAN can choose the wrong magnetic order, or give one to a crystal that really has none."], "caution": "The crystal's structure or ground state is in some doubt; see the notes after the results.", "structure": {"cell": {"a": 10.436, "c": 10.015}, "sites": [["La", "18f", 0.0447, 0.254, 0.6465], ["Am", "3a", 0, 0, 0], ["O", "18f", 0.0359, 0.2264, 0.4035], ["O", "18f", 0.0423, 0.1893, 0.8933]], "relaxed_in": "r²SCAN", "starting_structure": "a guess, made by putting other elements into another crystal's structure, with its cell estimated from like compounds, by learned potentials and a fit to DFT's volumes"}, "values": {"sites": {"La": {"Vzz_1e21_V_per_m2": -17.5, "asymmetry": 0.62, "Vzz_axis": "towards a neighbouring O", "isotope": "139La", "quadrupole_coupling_size_MHz": 87.3, "highest_NQR_line_MHz": 18.0}, "Am": {"Vzz_1e21_V_per_m2": null}, "O1": {"Vzz_1e21_V_per_m2": 1.85, "asymmetry": 0.73, "isotope": "17O", "quadrupole_coupling_size_MHz": 1.14, "highest_NQR_line_MHz": 0.316}, "O2": {"Vzz_1e21_V_per_m2": 4.35, "asymmetry": 0.62, "isotope": "17O", "quadrupole_coupling_size_MHz": 2.69, "highest_NQR_line_MHz": 0.758}}}, "ground_state": {"method": "r²SCAN", "program": "dft", "energy_above_hull_meV_per_atom": 0, "magnetic_order": "antiferromagnetic", "kind_of_order_is_decided_in_this_method": false}, "notes_on_the_results": {"notes": ["In 10²¹ V/m², Vzz comes out as +21.7 (asymmetry 0.00) at Am. That isn't given as a value, since the f shell may be partly filled, and this calculation can't be relied on for which of its orbitals are filled.", "The remaining notes are on the crystal's structure and ground state.", "The ground state's moments on americium are the spins alone, without the orbital moments that spin–orbit coupling brings. The real moments on americium, and their order, may be quite different, or they may vanish.", "The magnetic order is undecided, since the lowest states are too close to rank with confidence.", "The gap depends on the order: in r²SCAN and on the same k-points, another state, with a net moment of 3.0 μB per formula unit, has a gap that is 0.08 eV narrower.", "The ground state's band edges weren't searched for again with spin–orbit coupling, so its gap with that may be too wide."]}, "run_times": {"this_property": ["r²SCAN single point with electric field gradients (38 atoms, 72 k-points, spin-polarised): 43 s on 16 vCPUs (Intel Xeon)."]}}